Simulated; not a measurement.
{"formula": "ScPd5Al2", "space_group": "I4/mmm", "property": "relaxed structure and formation energy", "method": {"name": "r²SCAN", "program": "dft", "known_error": "On alloys and other crystals with few anions or none in our tests, it missed measured formation enthalpies by 0.05 eV per atom and volumes by 1.5% on average. Its competing phases and elements may have used one too. Put on one zero, their energies agreed within 0.13 meV per atom in nine of ten, but about one magnetic run in fifty ended in another state."}, "notes": ["A learned potential took the relaxation's first steps, and DFT finished it. No distortion of lower symmetry was looked for, except any that an order of spins or orbitals brings, so the crystal may be unstable against one.", "The hull is built from a list of measured and predicted phases of these elements, in the same method. Most of those were relaxed by a learned potential and then loosely by DFT, which in a few left the potential's cell as it was.", "In our tests the cohesive energies of 22 transition metals missed by 0.4 eV per atom on average, and a compound carries its elements' errors in proportion.", "The states at the Fermi level are averaged over about 0.1 eV.", "A label such as Pd1 counts that element's sites, in the structure's order.", "The formation energy is relative to hcp Sc (ferromagnetic in r²SCAN, unlike the real metal; the moments lower that metal by about 40 meV per Sc atom), fcc Pd (ferromagnetic in r²SCAN, unlike the real metal; the moments lower that metal by about 10 meV per Pd atom) and fcc Al.", "Our list of phases has no other structure of this formula, so none was compared."], "values": {"formation_energy_eV_per_atom": -0.944, "energy_above_hull_meV_per_atom": 0, "cohesive_energy_eV_per_atom": 4.91, "band_gap_eV": 0.0, "states_at_fermi_level_per_eV_per_atom": 0.23, "unenhanced_sommerfeld_coefficient_mJ_per_K2_per_mol_of_atoms": 0.54, "density_g_per_cm3": 8.77, "volume_Å3_per_atom": 14.93, "magnetic_order": "none", "dimensions_of_bonding": 3, "is_polar": false, "nearest_neighbours_Å": {"Pd–Al": 2.55, "Sc–Pd": 2.86}, "neighbours": {"Sc": "12 Pd (4 at 2.86 and 8 at 2.88 Å) [cuboctahedron]", "Pd1": "4 Sc at 2.86 Å and 8 Pd at 2.88 Å [cuboctahedron]", "Pd2": "4 Al (2 at 2.55 and 2 at 2.61 Å), 6 Pd (4 at 2.86 and 2 at 2.88 Å) and 2 Sc at 2.88 Å", "Al": "8 Pd (4 at 2.55 and 4 at 2.61 Å) and 4 Al at 2.86 Å [distorted cuboctahedron]"}, "shortest_distances_of_other_pairs_Å": {"Sc–Al": 3.7}, "lowest_mixture_of_other_formulas": [{"formula": "PdAl", "space_group": "P2_13", "share_of_atoms": 0.5, "formation_energy_eV_per_atom": -0.926, "structure_is_from": "the Materials Project"}, {"formula": "ScPd3", "space_group": "Pm-3m", "share_of_atoms": 0.5, "formation_energy_eV_per_atom": -0.867, "structure_is_from": "the Materials Project"}], "energy_above_that_mixture_meV_per_atom": -47}, "structure": {"cell": {"a": 4.045, "c": 14.6}, "sites": [["Sc", "2a", 0, 0, 0], ["Pd", "2b", 0, 0, 0.5], ["Pd", "8g", 0, 0.5, 0.14], ["Al", "4e", 0, 0, 0.2532]], "relaxed_in": "r²SCAN", "before_relaxation": {"source": "a calculated one, made by putting other elements into a structure from the Materials Project or the Crystallography Open Database and relaxing it with the learned potential PET-OMat", "space_group": "I4/mmm", "cell": {"a": 4.074, "c": 14.747}, "sites": [["Sc", "2a", 0, 0, 0], ["Pd", "2b", 0, 0, 0.5], ["Pd", "8g", 0, 0.5, 0.1397], ["Al", "4e", 0, 0, 0.2527]]}}, "notes_on_the_results": {"notes": ["The relaxed crystal is itself among the listed phases, one built by analogy with a form of LuPd₅Al₂.", "No lower state came from starting with parallel spins."]}, "run_times": {"relaxation_and_ground_state": ["r²SCAN single point, 5 runs (8 atoms): from 8 s (72 k-points, spin-polarised) to 13 s (800 k-points) on 4 vCPUs (AMD EPYC), summing to 56 s.", "r²SCAN relaxation (8 atoms, 400 k-points, 6 steps): 18 s on 4 vCPUs (AMD EPYC).", "r²SCAN single point with band energies (8 atoms, 400 k-points, bands at 172 k-points): 27 s on 4 vCPUs (AMD EPYC).", "Together these used 6.7 vCPU-minutes."]}}